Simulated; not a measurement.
{"formula": "Ba2LaAlS5", "space_group": "Cmc2_1", "property": "lattice thermal conductivity", "of": {"temperature_K": 600}, "method": {"name": "the phonons' Boltzmann equation with three-phonon, four-phonon and isotope scattering, and wave-like tunnelling between branches, on forces from r²SCAN+rVV10", "program": "The DFT code, phono3py 4.13 and FourPhonon 1.3, with our own scripts for the force constants", "known_error": "In our test of r²SCAN near 300 K on 7 crystals with such strongly damped phonons, it was typically a factor of 1.4 from the measured value, and mostly too low."}, "notes": ["The crystal is taken as perfectly ordered, and any mixing of its elements on one kind of site, as in a solid solution, would usually lower the conductivity, and greatly if their masses differ widely.", "The conductivity is a mean over directions, for the perfect lattice as it is at 0 K, whether or not that survives to this temperature.", "The force constants were fitted to the forces in 78 randomly displaced supercells, with Born charges found by perturbation theory with r²SCAN.", "The strongest bonds set the cubic forces' share, which says little of a loosely held atom.", "The carriers' medians are weighted by the heat that each mode carries, and that of the free path needn't be the product of the other two. These medians follow whichever modes still carry the heat, so more scattering can raise them.", "The carriers' speed along a direction is only its part that way, and the figures that name no direction are of the mean.", "Branches are counted from the lowest at each wavevector.", "The phonons' mesh has 390 wavevectors, and a listed mode's share of the heat is that of all its equivalent wavevectors together. The modes nearest Γ also stand for the longer waves that the mesh misses, so their shares, and those of the lowest frequencies, depend on the mesh.", "Tunnelling between branches is in the conductivity, and is left out of the shares of the heat and of the medians.", "An element's sites are numbered in the order in which the structure lists them.", "Wavevectors q are in the reciprocal axes of the conventional cell.", "The remaining notes are on the crystal's structure and ground state.", "The gap in r²SCAN+rVV10 is typically 20 to 30% too narrow, by our tests."], "caution": "Some of these results are doubtful; see the notes after them.", "structure": {"cell": {"a": 4.134, "b": 18.128, "c": 13.079}, "sites": [["Ba", "4a", 0, 0.1143, 0], ["Ba", "4a", 0, 0.1282, 0.3484], ["La", "4a", 0, 0.1989, 0.6514], ["Al", "4a", 0, 0.4487, 0.2668], ["S", "4a", 0, 0.0317, 0.6791], ["S", "4a", 0, 0.2954, 0.0054], ["S", "4a", 0, 0.3263, 0.3079], ["S", "4a", 0, 0.35, 0.6723], ["S", "4a", 0, 0.4938, 0.9145]], "relaxed_in": "r²SCAN+rVV10", "starting_structure": "a calculated one from the Alexandria database"}, "values": {"conductivity_W_per_m_K": 1.2, "conductivity_by_axis_W_per_m_K": {"a": 1.9, "b": 0.69, "c": 0.86}, "isotopically_pure_conductivity_W_per_m_K": 1.2, "conductivity_in_100_nm_grains_W_per_m_K": 0.98, "conductivity_by_axis_within_one_100_nm_grain_W_per_m_K": {"a": 1.6, "b": 0.55, "c": 0.73}, "frequency_below_which_heat_is_carried_in_100_nm_grains_cm-1": {"50%": 49, "90%": 145}, "percent_of_heat_by_the_lowest_three_branches_in_100_nm_grains": 47, "lattice_thermal_diffusivity_mm2_per_s": 0.78, "isochoric_heat_capacity_MJ_per_m3_K": 1.49, "heat_carriers": {"median_free_path_nm": 11, "median_speed_km_per_s": 2.0, "median_lifetime_ps": 5.1, "percent_of_heat_capacity_that_carries_half_the_heat": 1.1}, "heat_carriers_along_the_best_direction": {"median_speed_km_per_s": 1.7, "median_lifetime_ps": 3.8, "percent_of_heat_capacity_that_carries_half_the_heat": 1.4}, "heat_carriers_along_the_worst_direction": {"median_speed_km_per_s": 1.7, "median_lifetime_ps": 9.9, "percent_of_heat_capacity_that_carries_half_the_heat": 0.15}, "frequency_below_which_heat_is_carried_cm-1": {"50%": 40, "90%": 132}, "percent_of_heat_by_frequency_cm-1": {"0 to 25": 27, "25 to 50": 31, "50 to 75": 14, "75 to 100": 10, "100 to 125": 5, "125 to 150": 4, "150 to 175": 1, "175 to 200": 1, "200 to 225": 1, "225 to 250": 1, "over 250": 5}, "percent_of_heat_by_branch": {"1": 20, "2": 19, "3": 16, "4": 6, "5": 3, "6": 2, "7 to 54": 34}, "modes_that_carry_the_most_heat": [{"branch": 1, "at": "q = (1/13, 0, 1/5)", "equivalent_wavevectors": 4, "frequency_cm-1": 18, "speed_km_per_s": 2.3, "lifetime_ps": 38, "percent_of_heat": 3.0}, {"branch": 3, "at": "q = (1/13, 0, 0)", "equivalent_wavevectors": 2, "frequency_cm-1": 30, "speed_km_per_s": 4.7, "lifetime_ps": 15, "percent_of_heat": 2.9}, {"branch": 1, "at": "q = (1/13, 0, 0)", "equivalent_wavevectors": 2, "frequency_cm-1": 16, "speed_km_per_s": 2.6, "lifetime_ps": 42, "percent_of_heat": 2.6}, {"branch": 2, "at": "q = (0, 1/3, 0)", "equivalent_wavevectors": 2, "frequency_cm-1": 15, "speed_km_per_s": 2.5, "lifetime_ps": 47, "percent_of_heat": 2.6}, {"branch": 3, "at": "q = (0, 0, 1/5)", "equivalent_wavevectors": 2, "frequency_cm-1": 19, "speed_km_per_s": 3.6, "lifetime_ps": 25, "percent_of_heat": 2.3}, {"branch": 2, "at": "q = (1/13, 0, 1/5)", "equivalent_wavevectors": 4, "frequency_cm-1": 19, "speed_km_per_s": 2.4, "lifetime_ps": 25, "percent_of_heat": 2.1}, {"branch": 2, "at": "q = (1/13, 1/3, 1/5)", "equivalent_wavevectors": 8, "frequency_cm-1": 23, "speed_km_per_s": 2.2, "lifetime_ps": 16, "percent_of_heat": 2.1}, {"branch": 3, "at": "q = (0, 1/3, 0)", "equivalent_wavevectors": 2, "frequency_cm-1": 22, "speed_km_per_s": 3.4, "lifetime_ps": 17, "percent_of_heat": 1.8}], "heat_capacity_weighted_anharmonic_linewidth_percent_of_frequency": 4.0, "cubic_forces_at_classical_thermal_displacements_percent_of_harmonic": 28, "four_phonon_percent_of_heat_carrying_phonons_scattering": 13, "tunnelling_percent_of_conductivity": 17}, "ground_state": {"method": "r²SCAN+rVV10", "program": "dft", "energy_above_hull_meV_per_atom": 45, "magnetic_order": "none"}, "notes_on_the_results": {"notes": ["The conductivity would be 15% higher without four-phonon scattering, and 2% lower in the relaxation-time approximation.", "Our own correction for the longest sound waves, which phono3py's mesh samples poorly, gives 11% of the conductivity.", "The grains' walls are taken to scatter every phonon. The conductivity in grains includes 0.19 W/(m K) of tunnelling, which was calculated again with the walls' scattering added to the modes' widths. The values by axis within one grain include tunnelling.", "Tunnelling isn't calculated again for the mean values without four-phonon scattering and with one isotope of each element, but is held at 0.19 W/(m K).", "By the fitted force constants, the lowest optical mode at Γ is 46 cm⁻¹, with 46% of its kinetic energy on La, 32% on S (14% on S1) and 15% on Ba; and the lowest mode of the waves that double the cell, at q = (0, 0, 1/2), is 26 cm⁻¹, moving the atoms mostly along b, with 46% of its kinetic energy on Ba (24% on Ba2 and 22% on Ba1), 25% on S and 25% on La. Under 40 cm⁻¹ the fit can be off by tens of cm⁻¹, and can hide a weak instability. A mode can be low because its atoms are heavy, so these shares needn't show which atom is held most loosely.", "At 600 K its phonons are strongly damped. Heat then also shifts their frequencies, which is left out, and can change the value by a third or more.", "A separate calculation of its harmonic spectrum, by frozen waves, found no imaginary mode at its own wavevectors."]}, "run_times": {"this_property": ["Drawing of randomly displaced supercells: 2 s on 4 vCPUs (Intel Xeon).", "r²SCAN+rVV10 single point, 82 runs: from 12 s (54 atoms, 2×2×2 k-mesh) to 56 s (90 atoms, 12 k-points) on 16 vCPUs (AMD EPYC), summing to 28 min.", "r²SCAN DFPT permittivity and Born charges with their ground state (18 atoms, 40 k-points, further k-points of its own for the field's response): 27 s on 16 vCPUs (AMD EPYC).", "phono3py and FourPhonon, phonon Boltzmann transport with three-phonon scattering and randomly sampled four-phonon processes, after a fit of force constants to given forces (18 atoms, 390 three-phonon q-points): 5.6 min on 16 vCPUs (AMD EPYC).", "Together these used 9.0 vCPU-hours."]}}